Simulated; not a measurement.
{"formula": "Mg8Ir2In", "space_group": "Cm", "property": "orbital make-up of the electronic states", "method": {"name": "r²SCAN, with Löwdin's projections of the states", "program": "our DFT code", "known_error": "In our tests on 61 crystals, our DFT code and VASP agreed within 0.05 eV on a centre and 1 point on a share nine times in ten, but another choice of orbitals often changes a share by 10 to 60% of itself, and typically moves a centre by 0.1 eV, or by 0.3 for an early metal's d and 0.7 for a metal's p."}, "notes": ["Our DFT code projects the states on free atoms' orbitals, made orthogonal by Löwdin's method, and our own script averages over energy, so counts and shares are approximate.", "A shell's centre is the mean energy of the middle 80% of its filled states, over all its element's atoms, and its marks are the means around their 10% and 90% points. Its count includes its share of the bonds, so a formally empty shell has one too.", "Energies are from the Fermi level, and states are counted down to −12 eV, or −17 for In 5s and In 5p. A shell may have gaps between its marks, so its centre is a mean and needn't be a level. Weight in a distant band can pull a mark far out, and the centre too.", "Densities of states are of both spins, and are converged to about 5%, except beside narrow peaks and in dips. Those at the Fermi level are averaged over about 0.1 eV, so beside a steep edge they take in its tail.", "These states are calculated without spin–orbit coupling, which would split In 5p and Ir 5d."], "caution": "Some of these results are doubtful; see the notes after them.", "structure": {"cell": {"a": 7.773, "b": 14.199, "c": 4.683, "beta": 124.63}, "sites": [["Mg", "2a", 0, 0, 0], ["Mg", "2a", 0.2619, 0, 0.7058], ["Mg", "4b", 0.1006, 0.3808, 0.6591], ["Mg", "4b", 0.3971, 0.2007, 0.973], ["Mg", "4b", 0.443, 0.3242, 0.5164], ["Ir", "4b", 0.1912, 0.1638, 0.2755], ["In", "2a", 0.7057, 0, 0.2495]], "relaxed_in": "r²SCAN", "starting_structure": "a calculated one from the Alexandria database"}, "values": {"filled_shells": {"Ir 5d": {"electrons_per_atom": 8.8, "centre_eV": -2.07, "lower_mark_eV": -3.1, "upper_mark_eV": -1.1}, "In 5s": {"electrons_per_atom": 1.7, "centre_eV": -5.88, "lower_mark_eV": -7.8, "upper_mark_eV": -2.0}, "In 5p": {"electrons_per_atom": 3.8, "centre_eV": -2.5, "lower_mark_eV": -5.0, "upper_mark_eV": -0.4}}, "states_at_the_fermi_level_per_eV_per_atom": 0.36, "mean_states_per_eV_per_atom_in_ranges_from_the_fermi_level": {"−1.5 to 0 eV": 0.44, "−0.3 to 0 eV": 0.4, "0 to 0.3 eV": 0.35, "0 to 1.5 eV": 0.33}, "shares_at_the_fermi_level_percent": {"Ir 5d": 21, "In 5p": 18, "In 5s": 1, "the rest": 59}, "states_at_the_fermi_level_per_eV_per_atom_of_its_element": {"Ir 5d": 0.42, "In 5s": 0.041, "In 5p": 0.71}}, "ground_state": {"method": "r²SCAN", "program": "our DFT code", "energy_above_hull_meV_per_atom": 84, "magnetic_order": "none"}, "notes_on_the_results": {"notes": ["Within 1.5 eV of the Fermi level the density of states, per eV and atom and averaged over about 0.1 eV, is highest (0.85) at the lower end of that range. Within 1.5 eV of the Fermi level it is lowest (0.28) at +1.15 eV.", "The rest of the states lies in shells that aren't named, such as most elements' outer s, or in no orbital, as between the atoms. At the Fermi level it is so large that the named shells are a poor description. Most metals' empty p shells aren't projected on, so their neighbours' counts and shares take in part of that weight."]}, "run_times": {"this_property": ["Our DFT code, r²SCAN single point with density of states (11 atoms, 8×8×8 k-mesh, 15×15×15 k-mesh for the density of states): 97 s on 16 vCPUs (AMD EPYC)."]}}